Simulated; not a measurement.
{"property": "capture of carriers at a defect's level", "host": "4H-SiC", "formula": "SiC", "space_group": "P6_3mc", "defect": "a vacancy of C next to a vacancy of Si", "symbol": "v_C–v_Si", "level": "(-1/-2)", "lies_on": "the quasi-cubic site of C and the quasi-cubic site of Si", "series": ["Capture at the levels of v_C–v_Si in 4H-SiC", "Capture at the (-1/-2) level of v_C in 4H-SiC, alone and with a neighbouring defect", "Capture at the (-1/-2) level of v_Si in 4H-SiC, alone and with a neighbouring defect"], "method": "Every value is calculated by DFT, and not measured, in our plane-wave PAW DFT code. Each is under its method's name: the screened hybrid HSE06; DD-r²SCAN, which is r²SCAN with a share of 1/ε∞ = 0.151 of unscreened exact exchange; the middle-range hybrid HISS; or plain r²SCAN, whose gap is too narrow. The cell has 160 sites, on r²SCAN's lattice, with a shifted 2×2×2 k-mesh and smooth cutoffs centred on 390 eV (HSE06, DD-r²SCAN, HISS and r²SCAN). Each charge's start came from a search of many sites, shapes and spins in r²SCAN and HSE06, on an earlier build. HSE06 relaxed those starts. To find two states that a downhill path joins, one charge's structure is then given the other charge and relaxed. Each method relaxed both states at those spins, and followed each along the line through the minima, with closed shells kept unpolarised. Lower electronic states were searched for at both minima's structures, and not at the other points. The points take a looser SCF tolerance than the default, which moved a test's energy by under 0.2 meV. Where the carrier leaves its orbital on the defect, the difference of the two curves is extended as a straight line. Levels have Kumagai and Oba's correction (Phys. Rev. B 89, 195205), and count from that method's own band edges. The ions beyond the cell are added, as a second vibration that a point charge displaces, to the relaxation energies, Huang–Rhys factors, light, barriers and cross-sections. Cross-sections follow Alkauskas, Yan and Van de Walle (Phys. Rev. B 90, 075202), on each method's anharmonic curves. All take HSE06's electron–phonon coupling with the bands within 26 meV of the edge, uncorrected for the cell's charge, and a point charge's Sommerfeld factor at HSE06's harmonic mean mass. That analysis is by our own code. There is no spin–orbit coupling, dispersion term, vibrational entropy or narrowing of the gap by vibrations.", "lab_check": {"result": "This kind missed most of the marks that were set before it was compared with measurements. Only its levels passed. The figures are HSE06's, mostly for Si, Ge and GaN, and no gate oxide or silicon nitride was checked.", "levels": "Passed in HSE06 and DD-r²SCAN, and missed in the other two. 55 of 57 were found, and missed by 0.13 eV on average (10% of the gap), and by up to 0.67. DD-r²SCAN's missed by 0.13, HISS's by 0.18 and r²SCAN's by 0.28. Differences within a host missed by 0.14 eV, which is 90% of their mean size, though those over 0.2 eV had the right sign in 93% of pairs. The only three in oxides (Ga₂O₃ and ZnO) were all about 0.4 eV too shallow (34 to 71% of their depth). HSE06's gaps of GaN and AlN are 8% too narrow, and the other hybrids' 5 to 16% too wide. Oxides' gaps may be further off.", "relaxation_energies": "Missed. 20 were too large by 0.17 eV on average (53% of the measured mean), as an offset and not a factor, and the other hybrids' were larger still. In GaN about 0.07 eV of that comes from how the measured ones are defined. Changes within a host were good to 28%, and those over 0.1 eV had the right sign in 96% of pairs. Ten phonon energies were 37% too low, largely as they leave out the ions beyond the cell.", "light": "Missed. All 16 energies were too low, by 0.45 eV on average (17%; DD-r²SCAN's missed by 12% and HISS's by 11%) and by up to 1.3 in ZnO, though changes over 0.2 eV within a host all had the right sign. Ten widths in GaN were within 11% on average, but their order was unreliable.", "cross_sections": "Missed badly. 30 of 44 got a value. The 16 that release under three times their relaxation energy were off by a median factor of 10, and by up to 10⁵. The other 14 were off by a median factor of about 6,000, and by up to 10¹⁰ or more, nearly all too low, as were all 7 at attractive centres.", "barriers": "Missed. The cross-sections' own had a value for only 11, which missed by 0.02 eV on average, or as much as their size. Of the 16 classical barriers on the curves, 8 were under 0.1 eV, and the rest were 0.12 to 2.3 eV. So a high barrier or a small cross-section here doesn't show that the real capture is slow."}, "known_error": "A random sample, of 69 levels of 25 defects, was repeated in HSE06 in a cell about twice as large, at one k-point. In gaps over 2 eV the levels moved by 0.3% of the gap on average, the relaxation energies by 1.5% of their mean and the barriers by 5% of theirs. In narrower gaps those were 1.3%, 7% and 27%, the last mostly in a few cases. Cross-sections typically moved under twofold, but at worst by over 10⁵ (in Ge). By the later, fuller set of those repeats, about one in nine distances between the minima, and one in seven Huang–Rhys factors, moved by 10% or more. Searching 26 crossings in all coordinates changed their barriers by about 20% of their mean, and lowered 5 by over 0.1 eV. In a small cell, VASP's HSE06 repeated 172 sums of the two relaxation energies to 0.3% of their mean in the wider gaps, and to 0.5% in the narrower. In one more it ended in another electronic state, and was 55% higher. A barrier that rests on an extended curve is rough. Searching 61 defects again, with three times the random moves, found a lower state at 7 of their 183 stable charges (4%).", "definitions": "Q is the mass-weighted distance along the straight line from the higher charge's minimum (x = 0) to the lower's (x = 1). A charge's relaxation energy is its energy at the other's structure above its own minimum. Its phonon energy is from the cell's curvature along Q about that minimum, and its Huang–Rhys factor counts the phonons in its relaxation. A barrier on the curves is the least classical energy at which the two states meet, with the carrier at its band's edge. Tunnelling or a crossing off the line can make a real activation energy far lower, and a repulsive centre's field adds to it. Marcus's is (released − λ)²/4λ, for the mean relaxation energy λ, where the two are within twofold. A capture is inverted if it releases more than the final charge's relaxation energy. Light's energies are vertical ones, between the level and that band's edge. They're given where they lie in the gap and both charges keep the carrier on the defect, and don't show that it glows. A width is at half height, for a Gaussian. It takes one vibration along the line for all those in the cell, and so is narrower than they would give wherever soft and stiff ones both take part. A cross-section is for direct capture by many phonons alone, into one final structure, and is the coefficient over √(3kT/m), with the density-of-states mass. It leaves out capture through excited or hydrogen-like states, other vibrations, Auger capture and light, so a real one can be far larger. The carrier is taken to be in its band, though many oxides trap holes by themselves. A host's atom between the sites, with an empty site beside it, has sometimes just swung aside by about 1 Å, with its bonds whole. A small v is a vacancy.", "notes_with_values_in_HSE06_unless_they_name_another_method": ["Some of these results are doubtful; see the notes after them."], "band_gap_eV": {"HSE06": 3.14, "DD-r²SCAN": 3.5, "HISS": 3.68, "r²SCAN": 2.61}, "level_above_valence_band_eV": {"HSE06": 2.35, "DD-r²SCAN": 2.54, "HISS": 2.74, "r²SCAN": 1.99}, "distance_between_the_minima_u½Å": {"HSE06": 0.76, "DD-r²SCAN": 0.78, "HISS": 0.81, "r²SCAN": 0.71}, "longest_move_of_an_atom_Å": {"HSE06": 0.07, "DD-r²SCAN": 0.08, "HISS": 0.08, "r²SCAN": 0.07}, "part_of_each_relaxation_energy_from_ions_beyond_the_cell_eV": 0.09, "states": [{"charge": -1, "net_spin_μB": 1, "structure_in_HSE06": "A 4-fold site of Si is empty. A 4-fold site of C is empty. The two empty sites are 1.89 Å apart.", "relaxation_energy_eV": {"HSE06": 0.33, "DD-r²SCAN": 0.36, "HISS": 0.43, "r²SCAN": 0.25}, "phonon_energy_meV": {"HSE06": 60, "DD-r²SCAN": 61, "HISS": 66, "r²SCAN": 56}, "Huang_Rhys_factor": {"HSE06": 4.8, "DD-r²SCAN": 5.1, "HISS": 5.9, "r²SCAN": 3.6}}, {"charge": -2, "net_spin_μB": 0, "structure_in_HSE06": "A 4-fold site of Si is empty. A 4-fold site of C is empty. The two empty sites are 1.89 Å apart.", "relaxation_energy_eV": {"HSE06": 0.36, "DD-r²SCAN": 0.38, "HISS": 0.44, "r²SCAN": 0.3}, "phonon_energy_meV": {"HSE06": 64, "DD-r²SCAN": 65, "HISS": 69, "r²SCAN": 61}, "Huang_Rhys_factor": {"HSE06": 5.0, "DD-r²SCAN": 5.3, "HISS": 5.9, "r²SCAN": 4.2}}], "electron_capture": {"reaction": "v_C–v_Si(-1) + e⁻ → v_C–v_Si(-2)", "centre": "repulsive", "energy_released_eV": {"HSE06": 0.79, "DD-r²SCAN": 0.97, "HISS": 0.94, "r²SCAN": 0.62}, "barrier_on_the_curves_eV": {"r²SCAN": 0.08}, "Marcus's_barrier_eV": {"HSE06": 0.14, "DD-r²SCAN": 0.24, "HISS": 0.15, "r²SCAN": 0.11}, "emitted_light_eV": {"HSE06": 0.43, "DD-r²SCAN": 0.58, "HISS": 0.5, "r²SCAN": 0.32}, "its_width_at_0_K_eV": {"DD-r²SCAN": 0.4}, "absorbed_light_that_frees_the_carrier_eV": {"HSE06": 1.12, "DD-r²SCAN": 1.32, "HISS": 1.37, "r²SCAN": 0.87}, "direct_multiphonon_cross_section_at_300_K_cm²": {"HSE06": 1.2e-18, "DD-r²SCAN": 3.1e-19, "HISS": 9.7e-19, "r²SCAN": 2.4e-18}, "its_range_among_the_hybrids_in_decades": 0.6, "in_HSE06": {"coupling_eV_per_u½Å": 0.023, "coupling_taken_at": "v_C–v_Si(-2)", "Sommerfeld_factor_at_300_K": 0.014, "coefficient_at_300_K_cm³_per_s": 2.3e-11, "cross_section_cm²": {"150 K": 2.8e-19, "450 K": 2.7e-18}, "its_activation_energy_near_300_K_eV": 0.05}}, "hole_capture": {"reaction": "v_C–v_Si(-2) + h⁺ → v_C–v_Si(-1)", "centre": "attractive", "energy_released_eV": {"HSE06": 2.35, "DD-r²SCAN": 2.54, "HISS": 2.74, "r²SCAN": 1.99}, "barrier_rests_on_an_extended_curve_in": "HSE06, DD-r²SCAN, HISS and r²SCAN", "barrier_on_the_curves_eV": {"HSE06": "over 2.5", "DD-r²SCAN": "over 2.5", "HISS": "over 2.5", "r²SCAN": "over 2.5"}, "Marcus's_barrier_eV": {"HSE06": "over 2.5", "DD-r²SCAN": "over 2.5", "HISS": "over 2.5", "r²SCAN": "over 2.5"}, "emitted_light_eV": {"HSE06": 2.02, "DD-r²SCAN": 2.18, "HISS": 2.31, "r²SCAN": 1.74}, "its_width_at_0_K_eV": {"HSE06": 0.35, "DD-r²SCAN": 0.38, "HISS": 0.42, "r²SCAN": 0.29}, "absorbed_light_that_frees_the_carrier_eV": {"HSE06": 2.71, "DD-r²SCAN": 2.92, "HISS": 3.18, "r²SCAN": 2.29}, "doubts_on_the_cross_section": "In HSE06 the capture releases over three times its relaxation energy, where one vibration gives far too little, and other routes usually take over. An attractive centre often captures much faster through its hydrogen-like states.", "direct_multiphonon_cross_section_at_300_K_cm²": {"HSE06": "under 1e-24", "DD-r²SCAN": "under 1e-24", "HISS": "under 1e-24", "r²SCAN": "under 1e-24"}, "in_HSE06": {"coupling_eV_per_u½Å": 0.02, "coupling_taken_at": "v_C–v_Si(-1)", "Sommerfeld_factor_at_300_K": 27.0}}, "agreement_between_methods": {"the_level_lies": {"in the gap's upper half": "HSE06, DD-r²SCAN, HISS and r²SCAN"}, "the_lower_barrier_on_the_curves_is": {"the electron's": "HSE06, DD-r²SCAN, HISS and r²SCAN"}, "the_electron's_capture_is": {"inverted": "HSE06, DD-r²SCAN, HISS and r²SCAN"}, "the_hole's_capture_is": {"inverted": "HSE06, DD-r²SCAN, HISS and r²SCAN"}, "range_of_λ_among_the_hybrids_as_percent_of_its_mean": 24}, "atoms_in_HSE06": {"orbital_that_takes_the_carrier": "By Löwdin's projections at x = 0.5 and one k-point, which can make like atoms differ, it has 53% on C3 (mostly p), 7% on C2 (mostly p) and 6% on C1 (mostly p), and 5% on the half of the atoms that is furthest from the defect.", "bonds_and_near_distances_that_change_most_Å_from_-1_to_-2": ["Si5–C3 1.829 → 1.774", "C3–Si4 1.829 → 1.775", "Si6–C3 1.841 → 1.794", "Si2–Si3 3.102 → 3.074", "C2–C1 3.302 → 3.329", "Si6–C4 1.872 → 1.896", "Si4–C6 1.872 → 1.897", "C5–Si5 1.873 → 1.895"], "shortest_distances_between_a_vacancy's_neighbours_Å": ["Si–Si 3.07 → 3.07 (3.08 in the perfect crystal)", "Si–Si 3.08 → 3.07 (3.08 in the perfect crystal)", "Si–Si 3.10 → 3.07 (3.08 in the perfect crystal)", "C–C 3.30 → 3.33 (3.08 in the perfect crystal)", "C–C 3.32 → 3.32 (3.08 in the perfect crystal)", "C–C 3.32 → 3.33 (3.08 in the perfect crystal)"], "columns": "atom | place at x = 0, in Å from the defect's middle | move to x = 1, in Å | moments at x = 0 and 1, in μB | Bader charges likewise", "nearest_atoms": ["Si1 | 0.00 1.78 1.60 | 0.00 0.00 -0.01 | 0.00 0.00 | 2.27 2.25", "Si2 | -1.55 -0.87 1.60 | 0.01 -0.01 -0.02 | 0.00 0.00 | 2.26 2.25", "Si3 | 1.55 -0.88 1.60 | -0.01 -0.01 -0.02 | 0.00 0.00 | 2.26 2.25", "C1 | 1.65 0.93 -1.61 | 0.02 0.03 -0.01 | 0.05 0.00 | -2.73 -2.76", "C2 | -1.65 0.93 -1.61 | -0.01 0.03 -0.01 | 0.06 0.00 | -2.73 -2.76", "C3 | 0.00 -1.95 -1.65 | 0.00 0.03 0.03 | 0.53 0.00 | -2.31 -2.76", "Si4 | 1.55 -2.64 -0.96 | -0.06 0.01 -0.02 | 0.05 0.00 | 2.88 2.88", "Si5 | -1.55 -2.64 -0.96 | 0.05 0.00 -0.02 | 0.05 0.00 | 2.88 2.88", "Si6 | 0.00 -1.76 -3.48 | 0.00 -0.01 0.07 | 0.05 0.00 | 2.87 2.86", "C4 | 0.00 0.01 -4.10 | 0.00 -0.01 0.00 | 0.02 0.00 | -2.85 -2.86", "C5 | -3.09 -1.77 -1.57 | 0.01 -0.01 0.00 | 0.00 0.00 | -2.87 -2.86", "C6 | 3.09 -1.77 -1.57 | -0.01 0.00 0.00 | 0.00 0.00 | -2.87 -2.86"]}, "curves_in_HSE06": {"columns": "x | Q in u½Å | the cell's energy in eV above its own minimum, of v_C–v_Si(-1) | of v_C–v_Si(-2). Brackets mark a point that the curve leaves out, as one charge's electrons are changing their state there or before it, and a dash one that wasn't obtained.", "points": ["-3.29 | -2.51 | 2.586 | 4.177", "-2.39 | -1.82 | 1.391 | 2.745", "-1.55 | -1.18 | 0.596 | 1.629", "-0.75 | -0.57 | 0.141 | 0.798", "0.00 | 0.00 | 0.000 | 0.269", "0.25 | 0.19 | 0.015 | 0.153", "0.50 | 0.38 | 0.062 | 0.069", "0.75 | 0.57 | 0.138 | 0.017", "1.00 | 0.76 | 0.242 | 0.000", "1.71 | 1.30 | (0.464) | 0.146", "2.44 | 1.86 | – | 0.609", "3.16 | 2.41 | – | 1.408", "3.91 | 2.98 | – | 2.608"]}, "host_crystal": {"primitive_cell_Å": ["3.0779 0.0000 0.0000", "-1.5390 2.6655 0.0000", "0.0000 0.0000 10.0772"], "supercell_matrix": [[0, 4, 0], [2, -1, -1], [-5, -2, 0]], "nearest_image_Å": 12.3, "means_over_directions_in_r²SCAN": {"optical_permittivity": 6.64, "static_permittivity": 10.0, "mean_longitudinal_optical_phonon_meV": 121}, "masses_of_one_band_and_valley_in_HSE06": {"electron": {"density_of_states": 0.35, "harmonic_mean": 0.34}, "hole": {"density_of_states": 1.6, "harmonic_mean": 0.68}}}, "notes_on_the_results": {"notes_with_values_in_HSE06_unless_they_name_another_method": ["This v_C–v_Si(-2) lies 0.03 eV above the lowest that was found at that charge, which lies on the hexagonal site of C and the quasi-cubic site of Si. The level between the two charges' lowest states, which needs a change of site, is at 2.32 eV from the valence band's edge."]}, "run_times": ["HSE06 relaxation and search for lower electronic states in our DFT code, 3 runs (158 atoms): 24 to 27 s each on one H100.", "HSE06 in our DFT code: both charges' relaxations, the points of both curves, and the searches for lower electronic states (158 atoms): 210 s on one H100.", "HSE06 relaxation of the perfect supercell, and band edges in the primitive cell, in our DFT code (160 atoms): 12 s on one H200.", "HSE06 electron–phonon couplings with the band edges in our DFT code (158 atoms): 119 s on one H100.", "DD-r²SCAN in our DFT code: both charges' relaxations, the points of both curves, and the searches for lower electronic states (158 atoms): 203 s on one H100.", "DD-r²SCAN relaxation of the perfect supercell, and band edges in the primitive cell, in our DFT code (160 atoms): 15 s on one H100.", "HISS in our DFT code: both charges' relaxations, the points of both curves, and the searches for lower electronic states (158 atoms): 244 s on one H100.", "HISS relaxation of the perfect supercell, and band edges in the primitive cell, in our DFT code (160 atoms): 33 s on one H200.", "r²SCAN in our DFT code: both charges' relaxations, the points of both curves, and the searches for lower electronic states (158 atoms): 820 s on 32 vCPUs (AMD EPYC 9755).", "r²SCAN relaxation of the perfect supercell, and band edges in the primitive cell, in our DFT code (160 atoms): 17 s on 32 vCPUs (AMD EPYC)."]}